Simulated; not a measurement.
{"formula": "Sr3PbO", "space_group": "Pm-3m", "property": "surface energy and work function", "of": {"face": "(1 0 0)", "termination": "half a plane of Sr2O, with SrPb at 2.57 Å beneath it as cut"}, "method": {"name": "r²SCAN+rVV10 on a slab", "program": "dft", "known_error": "In our r²SCAN tests, work functions were 0.2 eV too low on average and up to 0.7 (37 faces of 16 crystals), and five elements' mean surface energies within 21% of measurement; compounds' are untested."}, "notes": ["The surface stress is rough: in our test on one face of a metal, it went from 0.8 to 1.9 N/m with the mesh and the thickness.", "The cut leaves half of one plane on each side, and a face that ends in a whole plane can have very different values.", "The cut breaks 15.1 Sr–Pb (3.63 Å) and 7.6 Sr–O (2.57 Å) bonds per nm², for the two new faces together.", "The slab is bare and stoichiometric. A learned potential (PET-OMat) chose its cut and starting positions, from which r²SCAN+rVV10 relaxed it. A reconstruction may have been missed, and no other thickness was tried.", "The values leave out spin–orbit coupling."], "caution": "Some of these results are doubtful; see the notes after them.", "values": {"surface_energy_J_per_m2": 0.95, "work_function_eV": 1.98, "tensile_surface_stress_averaged_over_directions_N_per_m": 0.7, "outer_atoms_move_out_from_slab_middle_A": {"Sr": -0.17, "O": -0.21}}, "structure": {"cell": {"a": 5.14}, "sites": [["Sr", "3c", 0, 0.5, 0.5], ["Pb", "1a", 0, 0, 0], ["O", "1b", 0.5, 0.5, 0.5]], "relaxed_in": "r²SCAN+rVV10", "starting_structure": "a measured one from the Crystallography Open Database", "slab": {"atoms": 30, "thickness_A": 15.4, "surface_cell": {"a": 5.14, "b": 10.28, "gamma": 90.0}}}, "ground_state": {"method": "r²SCAN+rVV10", "program": "dft", "energy_above_hull_meV_per_atom": 0, "magnetic_order": "none"}, "notes_on_the_results": {"notes": ["Those differ slightly, which adds to the error of any difference between the runs, and can by itself fail a check.", "Another cut of this face gives 0.94 J/m², as the mean of its two sides.", "The remaining notes are on the crystal's structure and ground state.", "The ground state's bands, in r²SCAN+rVV10, touch or overlap only slightly, and that functional can close a real gap."]}, "run_times": {"this_property": ["The learned potential PET-OMat, first guess at the structure, which DFT may not use (5 atoms): 7 s on 4 vCPUs (Intel Xeon).", "The learned potential PET-OMat, screening and relaxations of candidate slabs, 3 runs (at most 112 atoms): from 31 s (1 face) to 1.7 min (7 faces) on 16 vCPUs (AMD EPYC), summing to 2.9 min.", "r²SCAN+rVV10 relaxation in a fixed cell, 4 runs (cell with vacuum): from 23 s (25 atoms, 25 k-points, 5 steps) to 67 s (50 atoms, 15 k-points, 6 steps) on 16 vCPUs (AMD EPYC), summing to 3.0 min.", "r²SCAN+rVV10 relaxation in a fixed cell (20 atoms, 40 k-points, cell with vacuum, 4 steps): 88 s on 4 vCPUs (Intel Xeon 6975P-C).", "r²SCAN+rVV10 single point, 5 runs: from 13 s (10 atoms, 858 k-points) to 94 s (50 atoms, 40 k-points, cell with vacuum) on 16 vCPUs (AMD EPYC), summing to 3.0 min.", "r²SCAN+rVV10 single point, 4 runs: from 12 s (5 atoms, 1,573 k-points) to 3.1 min (20 atoms, 88 k-points, cell with vacuum) on 4 vCPUs, summing to 4.6 min.", "r²SCAN+rVV10 single point (30 atoms, 66 k-points, cell with vacuum): 2.6 min on 16 vCPUs (AMD EPYC).", "r²SCAN+rVV10 single point with band energies (50 atoms, 40 k-points, bands at 14 k-points, cell with vacuum): 1.9 min on 16 vCPUs (AMD EPYC).", "Together these used 4.0 vCPU-hours.", "These runs were for 5 cuts of its faces together."]}}